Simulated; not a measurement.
{"formula": "CrCo5Al4", "space_group": "P4/mmm", "property": "orbital make-up of the electronic states", "method": {"name": "r²SCAN, with Löwdin's projections of the states", "program": "our DFT code", "known_error": "In our tests on 61 crystals, our DFT code and VASP agreed within 0.05 eV on a centre and 1 point on a share nine times in ten, but another choice of orbitals often changes a share by 10 to 60% of itself, and typically moves a centre by 0.1 eV, or by 0.3 for an early metal's d and 0.7 for a metal's p."}, "notes": ["Our DFT code projects the states on free atoms' orbitals, made orthogonal by Löwdin's method, and our own script averages over energy, so counts and shares are approximate.", "A shell's centre is the mean energy of the middle 80% of its filled states, over all its element's atoms, and its marks are the means around their 10% and 90% points. Its count includes its share of the bonds, so a formally empty shell has one too.", "Energies are from the Fermi level, and states are counted down to −12 eV, or −17 for Cr 3d and Al 3p. A shell may have gaps between its marks, so its centre is a mean and needn't be a level. Weight in a distant band can pull a mark far out, and the centre too.", "Densities of states are of both spins, and are converged to about 5%, except beside narrow peaks and in dips. Those at the Fermi level are averaged over about 0.1 eV, so beside a steep edge they take in its tail.", "The rest of the states lies in shells that aren't named, such as most elements' outer s, or in no orbital, as between the atoms. Most metals' empty p shells aren't projected on, so their neighbours' counts and shares take in part of that weight.", "The remaining notes are on the crystal's structure and ground state.", "r²SCAN puts the magnetic metals Cr, Fe and Co too low in energy beside many of their compounds, so one that has been made can seem unstable, most of all where that element is among its competing phases.", "r²SCAN can give a metal moments that are too large, or that the real one lacks, and can choose the wrong order."], "caution": "The crystal's structure or ground state is in some doubt; see the notes after the results.", "values": {"filled_shells": {"Cr 3d": {"electrons_per_atom": 5.1, "centre_eV": -2.07, "lower_mark_eV": -4.3, "upper_mark_eV": -0.4}, "Co 3d": {"electrons_per_atom": 8.0, "centre_eV": -2.0, "lower_mark_eV": -4.0, "upper_mark_eV": -0.9}, "Al 3p": {"electrons_per_atom": 2.4, "centre_eV": -4.29, "lower_mark_eV": -8.1, "upper_mark_eV": -1.4}}, "states_at_the_fermi_level_per_eV_per_atom": 0.37, "mean_states_per_eV_per_atom_in_ranges_from_the_fermi_level": {"−1.5 to 0 eV": 1.2, "−0.3 to 0 eV": 0.39, "0 to 0.3 eV": 0.3, "0 to 1.5 eV": 0.48}, "shares_at_the_fermi_level_percent": {"Co 3d": 49, "Cr 3d": 31, "Al 3p": 13, "the rest": 8}, "states_at_the_fermi_level_per_eV_per_atom_of_its_element": {"Cr 3d": 1.14, "Co 3d": 0.36, "Al 3p": 0.12}}, "structure": {"cell": {"a": 2.824, "c": 14.262}, "sites": [["Cr", "1a", 0, 0, 0], ["Co", "1d", 0.5, 0.5, 0.5], ["Co", "2h", 0.5, 0.5, 0.0985], ["Co", "2h", 0.5, 0.5, 0.3016], ["Al", "2g", 0, 0, 0.1995], ["Al", "2g", 0, 0, 0.4003]], "relaxed_in": "r²SCAN", "starting_structure": "a calculated one from the Alexandria database"}, "ground_state": {"method": "r²SCAN", "program": "our DFT code", "energy_above_hull_meV_per_atom": 43, "magnetic_order": "ferromagnetic", "kind_of_order_is_decided_in_this_method": false}, "notes_on_the_results": {"notes": ["Within 1.5 eV of the Fermi level the density of states, per eV and atom and averaged over about 0.1 eV, is highest (2.23) at the lower end of that range. Within 1.5 eV of the Fermi level it is lowest (0.26) at +0.20 eV.", "The remaining notes are on the crystal's structure and ground state.", "The magnetic order is undecided, since the lowest states are too close to rank with confidence."]}, "run_times": {"this_property": ["Our DFT code, r²SCAN single point with density of states (10 atoms, 507 k-points, 2,645-point k-mesh for the density of states, spin-polarised): 40 s on 16 vCPUs (AMD EPYC)."]}}